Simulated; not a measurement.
{"formula": "Mg4IrPdSi2", "space_group": "P-6m2", "property": "surface energy and work function", "of": {"face": "(1 0 -1 0)", "terminations": ["half a plane of Si, with Mg2Ir at 1.22 Å beneath it as cut", "half a plane of Si, with Mg2Pd at 1.22 Å beneath it as cut"]}, "method": {"name": "r²SCAN on a slab", "program": "dft", "known_error": "In our r²SCAN tests, work functions were 0.2 eV too low on average and up to 0.7 (37 faces of 16 crystals), and five elements' mean surface energies within 21% of measurement; compounds' are untested."}, "notes": ["The surface stress is rough: in our test on one face of a metal, it went from 0.8 to 1.9 N/m with the mesh and the thickness.", "The cut leaves half of one plane on each side, and a face that ends in a whole plane can have very different values.", "The cut breaks 21.8 Mg–Si (2.81 to 2.84 Å), 5.4 Mg–Ir (2.81 Å), 5.4 Mg–Mg (2.86 Å), 5.4 Mg–Pd (2.84 Å), 2.7 Ir–Si (2.44 Å) and 2.7 Pd–Si (2.44 Å) bonds per nm², for the two new faces together.", "The slab's two sides differ, so its energy and stress are their means, and any pair of numbers is in the order of the terminations.", "The slab is bare and stoichiometric. A learned potential (PET-OMat) chose its cut and starting positions, from which r²SCAN relaxed it, with its middle held. A reconstruction may have been missed, and no other thickness was tried.", "The values leave out spin–orbit coupling."], "caution": "Some of these results are doubtful; see the notes after them.", "values": {"mean_surface_energy_J_per_m2": 1.38, "work_function_eV": [4.09, 4.24], "mean_tensile_surface_stress_averaged_over_directions_N_per_m": 1.9, "outer_atoms_move_out_from_slab_middle_A": [{"Si": -0.3}, {"Si": -0.17}]}, "structure": {"cell": {"a": 4.23, "c": 8.682}, "sites": [["Mg", "2g", 0, 0, 0.3328], ["Mg", "2h", "1/3", "2/3", 0.161], ["Ir", "1a", 0, 0, 0], ["Pd", "1d", "1/3", "2/3", 0.5], ["Si", "1e", "2/3", "1/3", 0], ["Si", "1f", "2/3", "1/3", 0.5]], "relaxed_in": "r²SCAN", "starting_structure": "a calculated one from the Open Quantum Materials Database", "slab": {"atoms": 24, "thickness_A": 11.0, "surface_cell": {"a": 4.23, "b": 8.68, "gamma": 90.0}}}, "ground_state": {"method": "r²SCAN", "program": "dft", "energy_above_hull_meV_per_atom": 5, "magnetic_order": "none"}, "notes_on_the_results": {"notes": ["The final run, on a finer mesh than the relaxation's, leaves forces of up to 0.12 eV/Å, so the moves are rough.", "Another cut of this face gives 1.48 J/m², as the mean of its two sides."]}, "run_times": {"this_property": ["The learned potential PET-OMat, first guess at the structure, which DFT may not use (8 atoms): 6 s on 4 vCPUs (Intel Xeon).", "The learned potential PET-OMat, screening and relaxations of candidate slabs, 3 runs (at most 112 atoms): from 83 s (1 face) to 6.3 min (13 faces) on 16 vCPUs (AMD EPYC), summing to 9.2 min.", "r²SCAN relaxation in a fixed cell, 5 runs (cell with vacuum): from 19 s (16 atoms, 81 k-points, 5 steps) to 3.1 min (64 atoms, 20 k-points, 5 steps) on 16 vCPUs (Intel Xeon), summing to 6.3 min.", "r²SCAN single point, 4 runs: from 20 s (8 atoms, 1,352 k-points) to 1.9 min (8 atoms, 1,560 k-points) on 4 vCPUs (Intel Xeon), summing to 4.0 min.", "r²SCAN single point, 5 runs: from 19 s (24 atoms, 91 k-points, cell with vacuum) to 3.8 min (64 atoms, 42 k-points, cell with vacuum) on 16 vCPUs, summing to 8.4 min.", "Together these used 6.7 vCPU-hours.", "These runs were for 5 cuts of its faces together."]}}